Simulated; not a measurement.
{"formula": "KLiNp2Cl8", "space_group": "P-1", "property": "band gap", "method": {"name": "HSE06, without phonons or spin–orbit coupling", "program": "dft", "known_error": "We have no test on such magnets, and in our tests on four magnetic dioxides of actinides HSE06 missed the measured gap by 0.3 eV on average."}, "notes": ["Spin–orbit coupling, which is left out, splits a partly filled f shell, and may change this gap markedly.", "The remaining notes are on the crystal's structure and ground state.", "A partly filled 5f shell has several states in r²SCAN, and a calculation can end in one that is up to 0.1 eV per atom above the lowest, with another gap and another ranking of the magnetic orders.", "The ground state's moments on neptunium are the spins alone, without the orbital moments that spin–orbit coupling brings. The real moments on neptunium, and their order, may be quite different, or they may vanish.", "r²SCAN puts the filled 5f levels of neptunium too high and the empty ones too low, so the real gap may be much wider than r²SCAN's, as it was by 1.5 to 2 eV in our tests of three dioxides.", "r²SCAN+rVV10 can choose the wrong magnetic order, or give one to a crystal that really has none."], "caution": "The crystal's structure or ground state is in some doubt; see the notes after the results.", "structure": {"cell": {"a": 6.294, "b": 6.475, "c": 8.534, "alpha": 90.37, "beta": 91.52, "gamma": 93.42}, "sites": [["K", "1a", 0, 0, 0], ["Li", "1b", 0, 0, 0.5], ["Np", "2i", 0.5012, 0.4985, 0.2594], ["Cl", "2i", 0.2356, 0.1602, 0.2919], ["Cl", "2i", 0.2469, 0.1507, 0.7208], ["Cl", "2i", 0.2616, 0.657, 0.4956], ["Cl", "2i", 0.2709, 0.629, 0.997]], "relaxed_in": "r²SCAN+rVV10", "starting_structure": "a calculated one from the Alexandria database"}, "values": {"band_gap_eV": 3.34, "gap_type": "direct", "valence_top_at": "Γ", "conduction_bottom_at": "Γ", "least_direct_gap_eV": 3.34, "band_gap_with_spin_orbit_eV": null}, "ground_state": {"method": "r²SCAN+rVV10", "program": "dft", "energy_above_hull_meV_per_atom": 117, "band_gap_eV": 1.74, "band_gap_with_spin_orbit_eV": 1.63, "magnetic_order": "ferromagnetic", "kind_of_order_is_decided_in_this_method": false}, "notes_on_the_results": {"notes": ["Both edges belong to the majority spin.", "HSE06 with spin–orbit coupling isn't set up here for magnets. The change that the coupling makes in r²SCAN+rVV10 would leave a gap of 3.23 eV, but what it does to this partly filled shell there needn't hold in HSE06.", "The remaining notes are on the crystal's structure and ground state.", "The magnetic order is undecided, since the lowest states are too close to rank with confidence."]}, "run_times": {"this_property": ["HSE06 single point with band energies, 2 runs (12 atoms, 24 k-points, bands at 5 k-points, spin-polarised): 5.7 to 8.2 min each on 16 vCPUs (Intel Xeon).", "PBEsol+U single point, with its SCF unconverged (12 atoms, 8 k-points, spin-polarised): 20 s on 4 vCPUs (AMD EPYC).", "PBEsol+U single point, 2 runs (12 atoms, 8 k-points, spin-polarised): 5 to 54 s each on 4 vCPUs (AMD EPYC).", "PBEsol+U search for the lowest filling of the orbitals (12 atoms, 8 k-points, spin-polarised, light settings): 52 s on 4 vCPUs (AMD EPYC).", "Together these used 3.8 vCPU-hours."]}}